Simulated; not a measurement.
{"formula": "CaSnSeS", "space_group": "Pmm2", "property": "Pockels effect", "method": {"name": "r²SCAN perturbation theory for χ⁽²⁾, the Raman tensors and the Born charges, and r²SCAN+rVV10 finite displacements for the vibrations at Γ, in a clamped cell at 0 K and at low optical frequency", "program": "The DFT code, with our own scripts for combining those by Veithen, Gonze and Ghosez's formula", "known_error": "The error of these figures isn't known, since our tests against measurement counted no such run."}, "notes": ["A direction in square brackets is a lattice vector's.", "Where a cation has a lone pair, as Pb, Bi and Sn can, r²SCAN can greatly overstate the polar distortion, as it did in PbTiO₃ and Sn₂P₂S₆.", "The remaining notes are on the crystal's structure and ground state.", "With spin–orbit coupling a gap in r²SCAN+rVV10 is usually too narrow, so it needn't be nearer the real one than the gap without."], "caution": "Some of these results are doubtful; see the notes after them.", "values": {"largest_r_pm_per_V": null, "largest_n3r_pm_per_V": null, "largest_n3r_over_the_permittivity_along_the_field_pm_per_V": null}, "structure": {"cell": {"a": 4.124, "b": 5.866, "c": 4.182}, "sites": [["Ca", "1a", 0, 0, 0], ["Sn", "1d", 0.5, 0.5, 0.4677], ["Se", "1c", 0.5, 0, 0.497], ["S", "1b", 0, 0.5, 0.033]], "relaxed_in": "r²SCAN+rVV10", "starting_structure": "a calculated one from the Alexandria database"}, "ground_state": {"method": "r²SCAN+rVV10", "program": "dft", "energy_above_hull_meV_per_atom": 82, "magnetic_order": "none"}, "notes_on_the_results": {"notes": ["This run failed a check, so its figures are only in these notes, as calculated, and aren't given as values. In r²SCAN+rVV10 the gap is only 0.10 eV, under our limit of 0.3 eV, below which a response of third order may be far off. In r²SCAN+rVV10 the least direct gap is only 0.18 eV, under our limit of 0.7 eV, below which a response of third order depends strongly on the gap, and may not be converged. In r²SCAN+rVV10 the least direct gap is only 0.18 eV, under our limit of 0.3 eV, below which the response to a field may not be converged.", "The electrons' response keeps r²SCAN's own gap, which is about 0.2 eV on its k-mesh, though a mesh can miss the band edges. The cell is clamped, as above its acoustic resonances, so the part that a piezoelectric strain adds is left out.", "r in pm/V, with its electrons' and its ions' parts in brackets, and x, y and z along a, b and c: r₅₁ = −142 (−53.8, −88.2), r₁₃ = −65.6 (−46.9, −18.7), r₃₃ = −37.5 (−7.35, −30.2), r₂₃ = −8.27 (−7.10, −1.17), r₄₂ = −6.73 (−10.2, +3.48), and symmetry gives the rest.", "The largest coefficient for any polarisation of the light and direction of the field is 151 pm/V, for light polarised along [101] and a field at θ = 70° from z and φ = 0° from x. The clamped permittivity along that field is 102.", "Of that coefficient, taken as positive, the electrons give +59.8 pm/V and the ions +91.3. The ions' largest parts come from the vibrations at 54 cm⁻¹ (+54.2 pm/V, with its kinetic energy 56% on Sn, 21% on Se, 12% on Ca and 11% on S) and 88 cm⁻¹ (+28.9 pm/V, with 76% on S and 19% on Se).", "The electrons' refractive index n at low frequency is 3.968 for light polarised along a, 4.442 along b and 3.704 along c. A field E changes the refractive index n by −n³rE/2.", "The product n³r reaches 8576 pm/V, for about the same light and field as r.", "The ratio of n³r to the clamped permittivity along the field reaches 140 pm/V, for light polarised at θ = 59° from z and φ = 0° from x, and a field at θ = 17° from z and φ = 0° from x. There n is 3.894, the clamped permittivity is 38.7, and r is 91.7 pm/V, of which the electrons give +48.6 pm/V and the ions +43.1. The ions' largest parts come from the vibrations at 131 cm⁻¹ (+17.2 pm/V, with its kinetic energy 83% on S and 15% on Sn) and 54 cm⁻¹ (+14.6 pm/V, with 56% on Sn, 21% on Se, 12% on Ca and 11% on S).", "Spin–orbit coupling, which this response leaves out, closes the crystal's calculated gap, and if it closes the real one these values don't hold.", "The remaining notes are on the crystal's structure and ground state.", "In r²SCAN+rVV10, a gap as narrow as this crystal's is often half the real one, or less."]}, "run_times": {"this_property": ["r²SCAN DFPT Raman tensors and χ⁽²⁾ with their ground state (4 atoms, 144 k-points, 2,805-point k-mesh for the density and further k-points of its own for the field's response): 22 min on 16 vCPUs (Intel Xeon).", "r²SCAN+rVV10 finite-difference Γ-point phonons with their ground state, 2 runs (4 atoms): 74 s (392 k-points) and 3.4 min (1,400 k-points) on 16 vCPUs (Intel Xeon).", "r²SCAN DFPT permittivity and Born charges with their ground state (4 atoms, 392 k-points, further k-points of its own for the field's response): 98 s on 16 vCPUs (Intel Xeon).", "Together these used 7.6 vCPU-hours."]}}